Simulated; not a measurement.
{"formula": "AgZn2GaSe4", "space_group": "I-42m", "property": "barrier to an ion's migration", "of": {"ion": "Ag", "charge": 1, "mechanism": "vacancy", "path": "the easiest that leads in all three directions"}, "method": {"name": "r²SCAN in a supercell, on paths from nudged elastic bands in the learned potential PET-MAD", "program": "The DFT code, with UPET 0.3.1 and ASE 3.30 for the paths", "known_error": ""}, "notes": ["The barrier is the least energy, above the lowest form of one isolated vacancy, at which the hops that were found join into one network in three directions. The energy to make the vacancy, its binding to other defects, and zero-point motion are left out.", "The supercell has 64 atoms and repeats every 11.6 Å, with the crystal's lattice held. The vacancy is made by removing Ag⁺, against a uniform background charge, so no polaron goes with it.", "The potential's own figures, the neighbours at the saddle and the size corrections come from structures that the learned potential PET-MAD relaxed and DFT didn't. The potential was trained on r²SCAN, and has no notion of charge.", "Each energy has its own size correction, for the strain between the defect and its periodic copies, which the potential finds in a cell of 320 atoms.", "The search follows a limited number of forms and hops, and can miss a lower path.", "Fixed settings of the search for hops, unless a run says otherwise: BFGS relaxes the defect's forms to 0.015 eV/Å or for 150 steps, whichever comes first. Each hop is first relaxed halfway along, in up to 5 of the roomiest ways past the atoms in between. Only hops that may bear on a barrier, and a few more, get a band, by one of those ways. Another way gets one only if its middle lies below that band's top, so a lower way can be missed. A band starts with 5 to 9 images between its ends, and has springs of 1 eV/Å² and the improved tangent. FIRE moves it to 0.3 eV/Å or for 25 steps, and then, with its top image climbing and looser limits for the others, to 0.04 eV/Å or for 80 steps. A band that passes a resting place is split there. A top image that hasn't settled is then moved on its own, by BFGS. A hop is given up if its ends relax to other places, if over 0.12 eV/Å is left on its top image, or if an atom jumps over 2.2 Å between images. In a larger cell BFGS relaxes each form and saddle to 0.01 eV/Å or for 110 steps, with a saddle kept from moving along its unstable mode, or along its band if none is found. It counts as lost there if its fastest atom's distance to one of its 4 nearest neighbours changes by over 0.3 Å. Any band still running 120 minutes into the search is stopped, and so is any relaxation at 180 minutes.", "Fixed settings of the denser bands in PET-MAD: up to 12 hops that still have no saddle, and may decide the easiest path or the barrier that was asked for, get such bands from two starts, and keep the lower. Those have 7 to 35 images between their ends, whatever number the run has set, and springs of 5 eV/Å². FIRE moves them whole for up to 250 steps, and only then do their top images climb, by BFGS. They are given up 220 minutes into the search, and in this potential the search's other two limits on time are 180 minutes longer than usual.", "Fixed settings of DFT's correction of a hop: it takes up to 10 quasi-Newton steps, which start from the potential's force constants and move no atom over 0.2 Å. They end once the next is predicted to change the energy by under 0.02 eV, or 0.06 after the last that is allowed, and that change is added. A saddle whose first forces reach 0.15 eV/Å (rms) is also tested by a step off it, if any step is left.", "The remaining notes are on the crystal's structure and ground state.", "r²SCAN puts Cu's and Ag's filled d levels too high, so such a compound's gap is typically 0.6 to 1.1 eV too narrow, and can close."], "caution": "The crystal's structure or ground state is in some doubt; see the notes after the results.", "structure": {"cell": {"a": 5.823, "c": 11.212}, "sites": [["Ag", "2a", 0, 0, 0], ["Zn", "4d", 0, 0.5, 0.25], ["Ga", "2b", 0, 0, 0.5], ["Se", "8i", 0.2346, 0.2346, 0.3707]], "relaxed_in": "r²SCAN", "starting_structure": "a calculated one from the Materials Project"}, "values": {"barrier_in_all_three_directions_eV": 1.58, "hops_calculated_in_DFT": [{"between": "two Ag sites", "length_Å": 6.96, "direction": "along ⟨111⟩", "saddle_above_the_lowest_form_eV": 1.58}], "neighbours_of_the_moving_ion": {"at_the_limiting_saddle": "3 Se at 2.52 to 2.67 Å and 2 Zn at 2.57 to 2.69 Å", "nearest_other_atom_there": "Ga at 2.74 Å", "nearest_Se_there_had_they_not_moved": "2.15 to 2.60 Å", "nearest_Se_when_it_is_on_its_lattice_site": "4 at 2.62 Å"}, "size_correction_in_the_barrier_eV": -0.05, "by_the_learned_potential_alone": {"barrier_in_all_three_directions_eV": 1.62, "energies_along_the_limiting_hop_without_size_correction_eV": [0.0, 0.57, 1.28, 1.67, 1.52, 1.36, 1.63, 1.53, 1.29, 0.59, 0.0], "limiting_hop_bows_by_Å": 3.3}}, "ground_state": {"method": "r²SCAN", "program": "dft", "energy_above_hull_meV_per_atom": 9, "magnetic_order": "none"}, "notes_on_the_results": {"notes": ["For the vacancy and the saddle, DFT's energy is that of a structure which the potential relaxed and DFT didn't, since DFT's forces on it were already small. As the potential relaxes it, the path of the 1.58 eV hop bows 3.3 Å, so there may be other ways between its ends, which weren't followed.", "In the potential, and before any correction for the cell's size, the limiting hop has a resting place on the way, 0.31 eV below the saddle.", "On the potential's vacancy and saddle, r²SCAN found forces of 0.04 eV/Å (rms), for which the change from relaxing, under 0.02 eV, was only estimated.", "Of 3 candidate hops, the potential has a finished band for each. With no correction for the cell's size, it has the limiting hop's top at 1.67 eV. The lowest hops that this calculation left to the potential are one of 5.82 Å along a, with its top at 1.48 eV; one of 8.24 Å along ⟨110⟩, at 1.61 eV by a path that bows 2.6 Å.", "The easiest path, which crosses the crystal in the ab plane, takes 1.43 eV, by a calculation that rests partly on structures which only the potential relaxed.", "In the supercell the potential has 1.48 eV for the saddle that limits its own easiest path, and on the same structures, with no atom moved, a second potential, PET-OMat, has 1.50 eV.", "The remaining notes are on the crystal's structure and ground state.", "Learned potentials relaxed some other structures of this formula and put them higher, and DFT didn't calculate them, so one may still be lower."]}, "run_times": {"this_property": ["The learned potential PET-MAD, relaxations and nudged elastic bands for a vacancy's hops, then single points of the smaller cell in PET-OMat (63 atoms, at least 3 paths, minima and saddles relaxed again with 319 atoms): 15 min on 16 vCPUs (AMD EPYC).", "The learned potential PET-MAD, finite-difference Hessian to precondition DFT's steps, 2 runs (63 atoms): 34 to 50 s each on 4 vCPUs (Intel Xeon).", "r²SCAN single point, 2 runs (63 atoms, 1 k-point, charged cell): 39 to 45 s each on 4 vCPUs (AMD EPYC).", "Together these used 4.1 vCPU-hours."]}}